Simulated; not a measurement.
{"formula": "Mg5PdZn2", "space_group": "I4/mcm", "property": "electric field gradients and quadrupole couplings", "method": {"name": "r²SCAN", "program": "our DFT code", "known_error": "In our tests on 74 crystals, 83 quadrupole couplings of various elements lay typically 10% from the measured ones, and within 25% four times in five, though small ones can be far off."}, "notes": ["The gradients are for atoms at rest. Vzz is the tensor's principal value of largest size. A coupling is the size of eQVzz/h, for the isotope's tabulated quadrupole moment Q (Stone, IAEA, INDC(NDS)-0833, 2021). A site's number counts its element's sites in the structure's order.", "The gradient at Pd is what is left of large parts that cancel. In our repeats of gradients over 0.3 × 10²¹ V/m² that passed our other checks, our DFT code's and VASP's sizes differed by over a quarter at 3 of 36 sites of Pd and 12 of 55 of Pt."], "caution": "Some of these results are doubtful; see the notes after them.", "values": {"sites": {"Mg1": {"Vzz_1e21_V_per_m2": 0.5, "asymmetry": 0.0, "isotope": "25Mg", "quadrupole_coupling_size_MHz": 2.38, "highest_NQR_line_MHz": 0.715}, "Mg2": {"Vzz_1e21_V_per_m2": 0.82, "asymmetry": 0.5, "isotope": "25Mg", "quadrupole_coupling_size_MHz": 3.95, "highest_NQR_line_MHz": 1.13}, "Pd": {"Vzz_1e21_V_per_m2": 1.22, "asymmetry": 0.0, "isotope": "105Pd", "quadrupole_coupling_size_MHz": 19.5, "highest_NQR_line_MHz": 5.84}, "Zn": {"Vzz_1e21_V_per_m2": -4.13, "asymmetry": 0.01, "Vzz_axis": "at right angles to c (towards a neighbouring Zn)", "isotope": "67Zn", "quadrupole_coupling_size_MHz": 12.2, "highest_NQR_line_MHz": 3.65}}}, "structure": {"cell": {"a": 6.949, "c": 12.323}, "sites": [["Mg", "4c", 0, 0, 0], ["Mg", "16l", 0.17, 0.67, 0.1529], ["Pd", "4a", 0, 0, 0.25], ["Zn", "8h", 0.3746, 0.8746, 0]], "relaxed_in": "r²SCAN", "starting_structure": "a calculated one from the Alexandria database"}, "ground_state": {"method": "r²SCAN", "program": "our DFT code", "energy_above_hull_meV_per_atom": 67, "magnetic_order": "none"}, "notes_on_the_results": {"notes": ["Among the atoms of Zn, Vzz lies along 2 different directions.", "At Mg1, Mg2 and Pd, a coarser mesh of k-points may change the gradient by up to a quarter, or by 0.04 × 10²¹ V/m² where it is small."]}, "run_times": {"this_property": ["Our DFT code, r²SCAN single point with electric field gradients (16 atoms, 9×9×9 k-mesh): 12 s on 16 vCPUs (AMD EPYC).", "Our DFT code, r²SCAN single point with electric field gradients (16 atoms, 288 k-points): 24 s on 4 vCPUs (AMD EPYC).", "Together these used 4.8 vCPU-minutes."]}}